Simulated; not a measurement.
{"formula": "Co2O(CO3)2", "space_group": "C2", "property": "orbital make-up of the electronic states", "method": {"name": "r²SCAN+U (U = 2.3 eV on Co), with Löwdin's projections of the states", "program": "our DFT code", "known_error": "In our tests on eleven compounds of Cr to Ni, VASP's U, which acts on other orbitals than our DFT code's, gave the d states 1 to 9 points more of the valence edge, in one made the lowest empty state another band's, and moved the d states' centre up by up to 0.4 eV and the anion's p down by up to 0.6 in the five where those were compared, while another choice of orbitals often changes a share by 10 to 60% of itself."}, "notes": ["Our DFT code projects the states on free atoms' orbitals, made orthogonal by Löwdin's method, and our own script averages over energy, so counts and shares are approximate.", "A shell's centre is the mean energy of the middle 80% of its filled states, over all its element's atoms, and its marks are the means around their 10% and 90% points. Its count includes its share of the bonds, so a formally empty shell has one too.", "What a shell has below the lowest energy that is counted, as in the 2s bands of N, O and F, is left out, so its count can be short.", "Energies are from the valence-band top, and states are counted down to −12 eV. A shell may have gaps between its marks, so its centre is a mean and needn't be a level. Weight in a distant band can pull a mark far out, and the centre too.", "The U lowers the filled states of the shell that it acts on and raises the empty ones, so these figures depend on its size.", "The shares of the highest filled and the lowest empty state are means over any states that are degenerate with them. Those within 0.3 eV can differ, since a flatter band nearby can outweigh that state.", "The rest of the states lies in shells that aren't named, such as most elements' outer s, or in no orbital, as between the atoms. Most metals' empty p shells aren't projected on, so their neighbours' counts and shares take in part of that weight.", "The remaining notes are on the crystal's structure and ground state.", "In our tests on oxides, the gap in r²SCAN with a U missed measured ones by 0.5 eV on average, and was about as often too wide as too narrow.", "r²SCAN+U can choose the wrong magnetic order, or give one to a crystal that really has none."], "caution": "The crystal's structure or ground state is in some doubt; see the notes after the results.", "structure": {"cell": {"a": 13.144, "b": 8.071, "c": 10.303, "beta": 88.66}, "sites": [["Co", "4c", -0.0045, 0, 0.1671], ["Co", "4c", 0.1573, 0.4956, 0.6069], ["Co", "4c", 0.1922, 0.5301, 0.2779], ["C", "4c", -0.0156, 0.3381, 0.7355], ["C", "4c", 0.1392, 0.813, 0.7328], ["C", "4c", 0.1813, 0.8492, 0.2381], ["O", "2a", 0, -0.0042, 0], ["O", "4c", 0.0369, 0.2089, 0.7565], ["O", "4c", 0.0234, 0.4533, 0.6621], ["O", "4c", 0.1049, 0.3569, 0.2162], ["O", "4c", 0.0419, 0.8053, 0.733], ["O", "4c", 0.1366, 0.9858, 0.2233], ["O", "4c", 0.1514, 0.7147, 0.1813], ["O", "4c", 0.1947, 0.5084, 0.4456], ["O", "4c", 0.1969, 0.7008, 0.6878], ["O", "4c", 0.1762, 0.9471, 0.784], ["O", "4c", 0.2412, 0.333, 0.6881]], "relaxed_in": "r²SCAN+U (U = 2.3 eV on Co)", "starting_structure": "a calculated one from the Materials Project"}, "values": {"filled_shells": {"Co 3d": {"electrons_per_atom": 6.8, "centre_eV": -4.25, "lower_mark_eV": -7.2, "upper_mark_eV": -1.1}, "C 2p": {"electrons_per_atom": 1.4, "centre_eV": -6.02, "lower_mark_eV": -7.3, "upper_mark_eV": -4.4}, "O 2p": {"electrons_per_atom": 4.8, "centre_eV": -3.25, "lower_mark_eV": -7.5, "upper_mark_eV": -0.7}}, "shares_within_0.3_eV_of_the_valence_band_top_percent": {"O 2p": 82, "Co 3d": 16, "the rest": 2}, "shares_within_0.3_eV_of_the_conduction_band_bottom_percent": {"Co 3d": 76, "O 2p": 23, "C 2p": 1, "the rest": 1}, "shares_of_the_highest_filled_state_percent": {"O 2p": 82, "Co 3d": 16, "the rest": 2}, "shares_of_the_lowest_empty_state_percent": {"Co 3d": 74, "O 2p": 23, "C 2p": 1, "the rest": 1}}, "ground_state": {"method": "r²SCAN+U", "program": "our DFT code", "energy_above_hull_meV_per_atom": 152, "magnetic_order": "antiferromagnetic"}, "notes_on_the_results": {"notes": ["The remaining notes are on the crystal's structure and ground state.", "The crystal's relaxation moved far from the starting structure.", "The electrons with a U may settle in several states, and this is the lowest that a search found in this cell."]}, "run_times": {"this_property": ["Our DFT code, r²SCAN+U single point with density of states (33 atoms, 48 k-points, 384-point k-mesh for the density of states, spin-polarised): 11 min on 16 vCPUs (AMD EPYC)."]}}